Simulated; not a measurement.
{"formula": "Cu2BeSnS4", "space_group": "I-42m", "property": "surface energy and band edges", "of": {"face": "(1 1 0)", "terminations": ["BeSnS2, with S at 1.66 Å beneath it as cut", "S, with 2 Cu at 0.19 Å beneath it as cut"]}, "method": {"name": "r²SCAN on a slab", "program": "dft"}, "notes": ["The cut breaks 5.0 Cu–S (2.29 Å), 2.5 Be–S (2.13 Å) and 2.5 Sn–S (2.44 Å) bonds per nm², for the two new faces together.", "The slab's two sides differ, so its energy and stress are their means, and any pair of numbers is in the order of the terminations.", "The slab is bare and stoichiometric. A learned potential (PET-OMat) chose its cut.", "The values leave out spin–orbit coupling.", "The remaining notes are on the crystal's structure and ground state.", "r²SCAN puts Cu's and Ag's filled d levels too high, so such a compound's gap is typically 0.6 to 1.1 eV too narrow, and can close."], "caution": "Some of these results are doubtful; see the notes after them.", "structure": {"cell": {"a": 5.23, "c": 10.712}, "sites": [["Cu", "4d", 0, 0.5, 0.25], ["Be", "2a", 0, 0, 0], ["Sn", "2b", 0, 0, 0.5], ["S", "8i", 0.2243, 0.2243, 0.1255]], "relaxed_in": "r²SCAN", "starting_structure": "a calculated one, made by putting other elements into a structure from the Materials Project or the Crystallography Open Database and relaxing it with the learned potential PET-OMat", "slab": {"atoms": 40, "thickness_A": 18.5, "surface_cell": {"a": 6.51, "b": 6.51, "gamma": 110.8}}}, "values": {"mean_surface_energy_J_per_m2": null, "ionisation_energy_eV": null, "electron_affinity_eV": null}, "ground_state": {"method": "r²SCAN", "program": "dft", "energy_above_hull_meV_per_atom": 26, "magnetic_order": "none"}, "notes_on_the_results": {"notes": ["As cut, the slab has an electric field inside, from a polar cut or from charge that passes between its sides, and it wasn't relaxed. Another termination of this face needn't have one. Such a field tilts a slab's levels, and makes its energy depend on its thickness. So its figures are unreliable, and none is given as a value."], "on_the_method": {"known_error": "None applies, since it gives no value."}}, "run_times": {"this_property": ["The learned potential PET-OMat, first guess at the structure, which DFT may not use (8 atoms): 8 s on 4 vCPUs (AMD EPYC).", "The learned potential PET-OMat, screening and relaxations of candidate slabs, 5 runs (at most 128 atoms): from 56 s (1 face) to 3.9 min (13 faces) on 16 vCPUs (Intel Xeon), summing to 8.4 min.", "r²SCAN single point, 18 runs: from 31 s (40 atoms, 25 k-points, cell with vacuum) to 8.2 min (96 atoms, 36 k-points, cell with vacuum) on 16 vCPUs (AMD EPYC), summing to 41 min.", "r²SCAN single point, 11 runs: from 18 s (8 atoms, 250 k-points) to 2.6 min (8 atoms, 1,452 k-points) on 4 vCPUs (AMD EPYC), summing to 9.9 min.", "r²SCAN relaxation in a fixed cell, 5 runs (cell with vacuum): from 17 s (24 atoms, 25 k-points, 5 steps) to 5.1 min (96 atoms, 16 k-points, 6 steps) on 16 vCPUs (AMD EPYC), summing to 11 min.", "r²SCAN single point with band energies (32 atoms, 36 k-points, bands at 28 k-points, cell with vacuum): 54 s on 16 vCPUs (AMD EPYC).", "r²SCAN single point with band energies, 2 runs (8 atoms, bands at 1 k-point): 9 s (5×5×5 k-mesh) and 9 s (147 k-points) on 4 vCPUs (AMD EPYC).", "HSE06 single point with band energies (8 atoms, 5×5×5 k-mesh, bands at 1 k-point): 19 s on 16 vCPUs (AMD EPYC).", "HSE06 single point (24 atoms, 16 k-points, cell with vacuum): 6.2 min on 16 vCPUs (AMD EPYC).", "HSE06 single point (64 atoms, 6 k-points, cell with vacuum): 65 min on 32 vCPUs (AMD EPYC).", "Together these used 53 vCPU-hours.", "These runs were for 7 cuts of its faces together."]}}